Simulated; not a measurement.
{"material": "P4/mmm MnPt(110) on P2₁/m MoTe₂(001)", "family": "joints between two conductors", "design": {"substrate": "MoTe2 P2_1/m", "film": "MnPt", "fit": 1}, "method": "One abrupt interface between two stoichiometric slabs in vacuum, at 0 K, with the film strained to the substrate. Indices are on the axes of each space group's standard setting. Each crystal was relaxed beforehand in r²SCAN+rVV10 in VASP. The learned potential PET-MAD ranked its faces and endings, and with D3 chose the arrangement, and but for magnetic metals and some other magnets set the film's thinning and inner displacements and each slab's far face, which DFT holds as they are. r²SCAN+rVV10 in our DFT code (PAW, 480 eV, dipole correction) relaxed up to 6 Å on each side of the interface, and the same atoms of each slab alone, for up to three pairs of endings. The values are those of the pair with the highest work of separation less the cost of its two cuts, which is the potential's less what the bare slabs gain in DFT.", "check_against_measurements": {"summary": "The works were compared with published values for 30 pairs. The 6 pairs of solid elements, whose values rest on estimated surface energies, were 0.27 J/m² off (root mean square), but the 24 of a metal on a carbide, nitride or boride, mostly measured as liquid drops and then raised by 28% (the median by which the solid metals' calculated surface energies exceed their liquids' measured surface tensions), were 1.3 J/m² too high on average, and their differences hardly beat predicting none (1.15 against 1.26 J/m²). The work functions of 41 faces, nearly all of elements, were 0.31 eV off, and 0.11 eV too low on average. Works between other compounds, and the distance, are unchecked. About a fifth of the library was added after this comparison: most of its magnets, ordered alloys and semimetals, every crystal of over 24 atoms, and those with Pr, Nd or a noble gas.", "properties": {"work of separation": {"bar": "missed, with an error in a change of 1.18 J/m², against a bar of 0.45 and 1.44 for predicting no change", "least_change_taken_as_resolved": "1.45 J/m²"}, "contact potential": {"bar": "missed, with an error in a change of 0.41 eV, against a bar of 0.30 and 0.82 for predicting no change", "least_change_taken_as_resolved": "0.45 eV"}}}, "warnings": ["r²SCAN often makes a magnetic metal's moments too large, as it may MnPt's.", "Nothing tests how far the two crystals would react in time, or whether this interface could be grown. Other faces, endings or oxygen contents can give very different values."], "caution": "Some of these results are doubtful; see the notes after them.", "substrate": {"formula": "MoTe2", "space_group": "P2_1/m", "lattice_lengths_A": [6.331, 3.497, 14.167], "face": "(001)", "cells_in_the_ending": 1, "outer_planes_before_relaxing": "Te, Te at 0.6 Å, Mo₂ at 2.1 Å", "on_the_relaxed_bare_face": "each element's outermost atom lies at a depth of 0.0 Å for Te and 1.9 Å for Mo", "bare_work_function_eV": 4.78}, "film": {"formula": "MnPt", "space_group": "P4/mmm", "lattice_lengths_A": [2.826, 2.826, 3.649], "face": "(110)", "cells_in_the_ending": 1, "outer_planes_before_relaxing": "MnPt, MnPt at 2.0 Å", "on_the_relaxed_bare_face": "each element's outermost atom lies at a depth of 0.0 Å for Mn and 0.2 Å for Pt", "note": "The lattice lengths are the unstrained crystal's, and the bare levels the strained film's.", "bare_work_function_eV": 4.53}, "fit": "6 cells of MnPt(110) on 4 of MoTe₂(001), with [001] along [1-10], in 88.6 Å² and 120 atoms; the film is strained by +3.1% and −1.8% in the plane and −0.7% along its normal", "values": {"work_of_separation_J_per_m2": 1.31, "shortest_distance_across_A": 2.62, "contact_potential_eV": -0.25}, "standard_errors": {"contact_potential_eV": 0.01}, "definitions": {"work_of_separation_J_per_m2": "The energy to part the interface into two relaxed slabs, with the film still strained.", "shortest_distance_across_A": "The shortest distance between an atom of the substrate and one of the film.", "contact_potential_eV": "The film's work function less the substrate's, on the bare faces that join.", "standard_errors": "Rough allowances for tied endings, a field in a slab, charge in r²SCAN's bands or a semimetal's gap on the k-mesh. They aren't statistical, and leave out the method's own error."}, "search": ["the learned potential PET-MAD, with D3's dispersion, relaxed 32 placings of 2 pairs of endings, and has a work of separation of 1.65 J/m² for this one", "MoTe₂ ends, before relaxing and in one cell of its face, in Te, Te at 0.6 Å, Mo₂ at 2.1 Å", "MnPt ends, before relaxing and in one cell of its face, in MnPt, MnPt at 2.0 Å", "MnPt's (110) is (100) on the fcc-like axes that are often used for it", "the potential has no spin, and was given V in place of Mn", "in the search, magnetic MnPt kept its bulk's structure throughout"], "other_endings": ["in the same DFT with MoTe₂ ending in another arrangement of the same planes, which ranks 0.00 J/m² behind: contact potential −0.23 eV and work of separation 1.32 J/m², with a bare work function of 4.76 eV for MoTe₂ and Pt–Te nearest across (its joined cell's furthest atom, of Te, moved 0.60 Å)", "another pair of endings ties with the first, in this ranking or in the potential's alone, so its values could have come first"], "bonding": "shortest distance across 2.62 Å (Pt–Te, the film's atom first); contacts within 1.17 times their covalent radii and 0.7 Å of both atoms' shortest: Pt–Te 6.8 per nm² at 2.62–2.99 Å, Mn–Te 9.0 per nm² at 2.67–3.22 Å", "magnetism": ["bulk MnPt is antiferromagnetic, with 4.0 µB on Mn, which came lowest from 6 collinear starts in VASP's r²SCAN before it was relaxed, by 72 meV for each magnetic atom; longer and non-collinear orders weren't tried, and the real crystal's may differ", "in our DFT code's spheres, which differ from VASP's, its magnetic atoms nearest the interface have 4.1 to 4.2 µB on Mn, against 4.2 µB on Mn at the bare face; inside the slab they have 4.0 µB on Mn", "MnPt's cells are counted as magnetic ones, and its slab's moments needn't cancel", "with spins started as in the bulk, the joined cell has 0.5 µB, and its parts −0.1"], "moments_of_the_structures_atoms_bohr_magnetons": [0.0, -0.0, -0.0, -0.0, -0.0, -0.0, -0.0, -0.01, -0.01, 0.06, 0.02, 0.01, -0.0, 0.0, 0.0, -0.0, -0.0, 0.0, 0.0, 0.0, 0.04, 0.03, 0.01, 0.01, 0.0, -0.0, -0.0, -0.0, -0.0, -0.0, -0.0, -0.0, 0.08, -0.0, -0.02, -0.01, 0.0, -0.0, -0.0, 0.0, 0.0, -0.0, -0.0, 0.0, 0.02, 0.06, 0.02, 0.01, -0.03, -4.23, 4.03, -0.03, 0.01, -4.03, 4.02, -0.02, 0.04, -3.97, 4.23, 0.07, -0.03, -4.23, 4.03, -0.03, 0.01, -4.02, 4.02, -0.03, 0.03, -3.96, 4.14, 0.05, -0.03, -4.23, 4.03, -0.03, 0.01, -4.03, 4.01, -0.01, 0.04, -3.95, 4.2, 0.04, -0.03, -4.23, 4.03, -0.03, 0.01, -4.03, 4.03, -0.01, 0.04, -3.97, 4.11, 0.04, -0.03, -4.23, 4.03, -0.03, 0.01, -4.02, 4.01, -0.03, 0.03, -3.93, 4.19, 0.07, -0.03, -4.23, 4.03, -0.03, 0.01, -4.03, 4.01, -0.02, 0.02, -3.97, 4.16, 0.07], "structure": {"cell_A": [[3.497, 6.331, 0.0], [-10.492, 6.331, 0.0], [0.0, 0.0, 38.4]], "symbols": "Te Te Mo Mo Te Te Te Te Mo Mo Te Te Te Te Mo Mo Te Te Te Te Mo Mo Te Te Te Te Mo Mo Te Te Te Te Mo Mo Te Te Te Te Mo Mo Te Te Te Te Mo Mo Te Te Pt Mn Mn Pt Pt Mn Mn Pt Pt Mn Mn Pt Pt Mn Mn Pt Pt Mn Mn Pt Pt Mn Mn Pt Pt Mn Mn Pt Pt Mn Mn Pt Pt Mn Mn Pt Pt Mn Mn Pt Pt Mn Mn Pt Pt Mn Mn Pt Pt Mn Mn Pt Pt Mn Mn Pt Pt Mn Mn Pt Pt Mn Mn Pt Pt Mn Mn Pt Pt Mn Mn Pt", "substrate_atoms": 48, "positions_from_the_learned_potential_A": [[-6.12, 11.37, 7.6], [-4.37, 8.23, 8.17], [-4.37, 10.71, 9.55], [-6.12, 6.66, 9.75], [-6.12, 9.13, 11.1], [-7.87, 6.0, 11.7], [-4.33, 9.75, 14.57], [-9.57, 6.66, 15.21], [-5.97, 10.51, 16.56], [-4.41, 8.07, 16.67], [-7.78, 5.68, 18.25], [-6.06, 8.88, 18.63], [-6.12, 5.04, 7.6], [-0.87, 8.23, 8.17], [-4.37, 4.38, 9.55], [-2.62, 6.66, 9.75], [-2.62, 9.13, 11.1], [-4.37, 6.0, 11.7], [-4.35, 3.43, 14.68], [-6.07, 6.54, 15.08], [-6.16, 4.09, 16.57], [-0.78, 8.06, 16.72], [-4.36, 5.65, 18.14], [-2.61, 8.69, 18.59], [0.88, 5.04, 7.6], [-7.87, 8.23, 8.17], [-7.87, 10.71, 9.55], [-9.62, 6.66, 9.75], [0.88, 2.8, 11.1], [2.62, 6.0, 11.7], [-7.82, 9.83, 14.65], [0.79, 6.52, 15.05], [0.75, 4.08, 16.5], [-7.61, 8.09, 16.65], [2.58, 5.55, 18.06], [0.87, 2.26, 18.36], [-2.62, 5.04, 7.6], [-0.87, 1.9, 8.17], [-0.87, 4.38, 9.55], [0.87, 6.66, 9.75], [-2.62, 2.8, 11.1], [-0.87, 6.0, 11.7], [-0.91, 3.38, 14.53], [-2.58, 6.58, 15.17], [-2.53, 4.13, 16.57], [-1.11, 1.7, 16.63], [-0.83, 5.53, 18.26], [-2.64, 2.44, 18.66], [-0.31, 0.24, 30.8], [-6.43, 10.26, 30.8], [2.32, 4.98, 28.82], [-9.05, 5.51, 28.82], [-0.31, 0.24, 26.83], [-6.43, 10.26, 26.83], [2.32, 4.98, 24.85], [-9.05, 5.51, 24.85], [-0.31, 0.24, 22.87], [-6.43, 10.26, 22.87], [2.32, 4.98, 20.88], [-9.05, 5.51, 20.88], [-7.3, 4.46, 30.8], [-2.93, 8.15, 30.8], [-4.68, 9.21, 28.82], [-5.55, 3.4, 28.82], [-7.3, 4.46, 26.83], [-2.93, 8.15, 26.83], [-4.68, 9.21, 24.85], [-5.55, 3.4, 24.85], [-7.3, 4.46, 22.87], [-2.93, 8.15, 22.87], [-4.68, 9.21, 20.88], [-5.55, 3.4, 20.88], [-3.8, 2.35, 30.8], [0.57, 6.04, 30.8], [-1.18, 7.09, 28.82], [-2.05, 1.29, 28.82], [-3.8, 2.35, 26.83], [0.57, 6.04, 26.83], [-1.18, 7.09, 24.85], [-2.05, 1.29, 24.85], [-3.8, 2.35, 22.87], [0.57, 6.04, 22.87], [-1.18, 7.09, 20.88], [-2.05, 1.29, 20.88], [1.44, 3.4, 30.8], [-8.17, 7.09, 30.8], [0.57, 1.82, 28.82], [-7.3, 8.68, 28.82], [1.44, 3.4, 26.83], [-8.17, 7.09, 26.83], [0.57, 1.82, 24.85], [-7.3, 8.68, 24.85], [1.44, 3.4, 22.87], [-8.17, 7.09, 22.87], [0.57, 1.82, 20.88], [-7.3, 8.68, 20.88], [-5.55, 7.62, 30.8], [-4.68, 4.98, 30.8], [-6.43, 6.04, 28.82], [-3.8, 6.57, 28.82], [-5.55, 7.62, 26.83], [-4.68, 4.98, 26.83], [-6.43, 6.04, 24.85], [-3.8, 6.57, 24.85], [-5.55, 7.62, 22.87], [-4.68, 4.98, 22.87], [-6.43, 6.04, 20.88], [-3.8, 6.57, 20.88], [-2.05, 5.51, 30.8], [-1.18, 2.87, 30.8], [-2.93, 3.93, 28.82], [-0.31, 4.46, 28.82], [-2.05, 5.51, 26.83], [-1.18, 2.87, 26.83], [-2.93, 3.93, 24.85], [-0.31, 4.46, 24.85], [-2.05, 5.51, 22.87], [-1.18, 2.87, 22.87], [-2.93, 3.93, 20.88], [-0.31, 4.46, 20.88]], "relaxed_positions_A": [[-6.12, 11.37, 7.6], [-4.37, 8.23, 8.17], [-4.37, 10.71, 9.55], [-6.12, 6.66, 9.75], [-6.12, 9.13, 11.1], [-7.87, 6.0, 11.7], [-4.31, 9.63, 14.79], [-9.61, 6.51, 15.27], [-6.13, 10.33, 16.63], [-4.36, 8.01, 16.97], [-7.92, 5.58, 18.3], [-6.2, 8.77, 18.79], [-6.12, 5.04, 7.6], [-0.87, 8.23, 8.17], [-4.37, 4.38, 9.55], [-2.62, 6.66, 9.75], [-2.62, 9.13, 11.1], [-4.37, 6.0, 11.7], [-4.38, 3.31, 14.88], [-6.03, 6.4, 15.32], [-6.15, 3.98, 16.8], [-0.85, 7.95, 16.95], [-4.33, 5.62, 18.46], [-2.58, 8.69, 18.89], [0.88, 5.04, 7.6], [-7.87, 8.23, 8.17], [-7.87, 10.71, 9.55], [-9.62, 6.66, 9.75], [0.88, 2.8, 11.1], [2.62, 6.0, 11.7], [-7.83, 9.64, 14.63], [0.75, 6.42, 15.2], [0.83, 3.9, 16.52], [-7.65, 7.99, 16.75], [2.56, 5.49, 18.06], [0.86, 2.17, 18.47], [-2.62, 5.04, 7.6], [-0.87, 1.9, 8.17], [-0.87, 4.38, 9.55], [0.87, 6.66, 9.75], [-2.62, 2.8, 11.1], [-0.87, 6.0, 11.7], [-1.01, 3.33, 14.67], [-2.63, 6.43, 15.43], [-2.59, 3.96, 16.81], [-1.1, 1.61, 16.72], [-0.78, 5.36, 18.37], [-2.56, 2.19, 18.84], [-0.3, 0.21, 31.05], [-6.42, 10.23, 31.05], [2.32, 4.96, 29.06], [-9.04, 5.48, 29.06], [-0.3, 0.21, 27.08], [-6.42, 10.23, 27.08], [2.33, 4.96, 25.08], [-9.05, 5.5, 25.09], [-0.3, 0.19, 23.07], [-6.4, 10.29, 23.06], [2.35, 5.01, 20.89], [-9.0, 5.53, 21.09], [-7.29, 4.43, 31.05], [-2.92, 8.12, 31.05], [-4.67, 9.18, 29.06], [-5.55, 3.37, 29.06], [-7.29, 4.43, 27.08], [-2.92, 8.12, 27.08], [-4.68, 9.17, 25.08], [-5.56, 3.36, 25.11], [-7.29, 4.45, 23.13], [-2.94, 8.05, 23.1], [-4.65, 9.17, 21.16], [-5.55, 3.34, 21.27], [-3.8, 2.32, 31.05], [0.57, 6.01, 31.05], [-1.17, 7.07, 29.06], [-2.05, 1.26, 29.06], [-3.8, 2.32, 27.08], [0.57, 6.01, 27.08], [-1.17, 7.06, 25.1], [-2.03, 1.26, 25.08], [-3.8, 2.31, 23.15], [0.57, 5.99, 23.07], [-1.2, 7.03, 21.08], [-2.05, 1.26, 21.24], [1.45, 3.37, 31.05], [-8.17, 7.07, 31.05], [0.57, 1.79, 29.06], [-7.29, 8.65, 29.06], [1.45, 3.37, 27.08], [-8.17, 7.07, 27.08], [0.58, 1.8, 25.06], [-7.3, 8.66, 25.07], [1.46, 3.43, 23.05], [-8.17, 7.06, 23.07], [0.58, 1.81, 21.1], [-7.28, 8.69, 21.21], [-5.55, 7.59, 31.05], [-4.67, 4.96, 31.05], [-6.42, 6.01, 29.06], [-3.8, 6.54, 29.06], [-5.55, 7.59, 27.08], [-4.67, 4.96, 27.08], [-6.43, 6.02, 25.1], [-3.8, 6.53, 25.12], [-5.54, 7.55, 23.11], [-4.67, 4.95, 23.11], [-6.43, 5.97, 21.01], [-3.84, 6.42, 21.11], [-2.05, 5.48, 31.05], [-1.17, 2.85, 31.05], [-2.92, 3.9, 29.06], [-0.3, 4.43, 29.06], [-2.05, 5.48, 27.08], [-1.17, 2.85, 27.08], [-2.92, 3.89, 25.1], [-0.29, 4.42, 25.09], [-2.06, 5.48, 23.12], [-1.16, 2.9, 23.07], [-2.94, 3.92, 21.09], [-0.3, 4.51, 21.06]], "largest_force_eV_per_A": 0.067}, "notes_on_the_results": {"warnings": ["MoTe₂ has few states at its Fermi level, which its faces, strain or doping can therefore move, and it's calculated without spin–orbit coupling."]}, "run_times": ["structure search with the learned potential PET-MAD and D3 (120 atoms): 153 s on 16 vCPUs (AMD EPYC).", "r²SCAN+rVV10 relaxation of a slab in our DFT code, 5 runs (48 to 120 atoms): 81 to 1,515 s each on 16 vCPUs (AMD EPYC, Intel Xeon).", "r²SCAN+rVV10 single point of a slab in our DFT code, 3 runs (72 to 120 atoms): 173 to 657 s each on 60 vCPUs (Intel Xeon).", "r²SCAN+rVV10 single point of a slab in our DFT code, 2 runs (48 atoms): 122 to 130 s each on 16 vCPUs (Intel Xeon)."]}